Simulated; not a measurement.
{"formula": "TaMoO4", "space_group": "I4_1md", "property": "spontaneous polarisation and its reversal", "method": {"name": "r²SCAN+U (U = 2.7 eV on Mo), with a search for a non-polar structure from which the Berry phase could be followed, at 0 K", "program": "The DFT code, with our own scripts for that search", "known_error": "The error of these figures isn't known, since our tests against measurement counted no such run."}, "notes": ["References were sought only in the crystal's primitive cell. An antipolar order that needs a larger cell wasn't tried, and could lie far lower, even below the crystal.", "The values leave out spin–orbit coupling.", "The remaining notes are on the crystal's structure and ground state.", "The gap in r²SCAN+U may be too narrow, but a U on Mo or W can also open a gap in a crystal that is really a metal.", "r²SCAN+U can choose the wrong magnetic order, or give one to a crystal that really has none.", "A U can give moments to a compound with one d electron that really has none, as it does the metal SrVO₃, and VO₂, whose ions really pair."], "caution": "Some of these results are doubtful; see the notes after them.", "values": {"spontaneous_polarisation_μC_per_cm2": null, "switching_barrier_upper_bound_meV_per_atom": null, "polar_well_depth_upper_bound_meV_per_atom": null, "ideal_switching_field_upper_bound_MV_per_cm": null}, "structure": {"cell": {"a": 6.888, "c": 5.902}, "sites": [["Ta", "4a", 0, 0, 0], ["Mo", "4a", 0, 0, 0.4732], ["O", "8b", 0, 0.2853, 0.47], ["O", "8b", 0, 0.2933, 0.9969]], "relaxed_in": "r²SCAN+U (U = 2.7 eV on Mo)", "starting_structure": "a guess, made by putting other elements into another crystal's structure, and relaxing or resizing it with learned potentials"}, "ground_state": {"method": "r²SCAN+U", "program": "dft", "energy_above_hull_meV_per_atom": 205, "magnetic_order": "ferromagnetic"}, "notes_on_the_results": {"notes": ["No polarisation or barrier is given. The reference is a non-polar structure halfway to the reversed crystal, but it came out with no gap, or one under 0.15 eV, which in a magnet may be a failing of the calculation. Each atom is taken straight to a nearby place of its kind in the reversed copy, so routes on which a group turns far, and most on which layers slide, aren't tried.", "Relaxed with its symmetry held, the reference has space group I4_1/amd, and came out 396 meV per atom above the crystal.", "With its own axes and origin (choice 2), it has a = 7.051 Å and c = 6.197 Å, with Ta at 4a (0, 0.75, 0.125), Mo at 4b (0, 0.25, 0.375) and O at 16h (0, 0.0078, 0.7489).", "Another reference, in space group I4_1/amd, lies 439 meV per atom above the crystal. It gives no polarisation, since it came out with no gap, or one under 0.15 eV, which in a magnet may be a failing of the calculation.", "The reference lies so high that it says little of how firmly the crystal is polar, and no depth is given for the polar well.", "With a U this crystal's electrons have several states, which weren't searched again in the reference. That could therefore lie lower, so its energy, the well's depth and the field aren't given as values. Where a reference slides back into the crystal, it is relaxed again from a symmetric filling of the orbitals, which can leave it tens of meV per atom too high.", "The remaining notes are on the crystal's structure and ground state.", "The crystal lies 205 meV per atom above another structure of this formula, one from our own calculations in space group P-42_1m.", "The gap depends on the magnetic order: on the k-points of the final runs in r²SCAN+U, an order with opposed spins at +5.3 meV per Mo has a gap about 0.4 eV wider than the given order's."]}, "run_times": {"this_property": ["r²SCAN+U relaxation, 5 runs (12 atoms, spin-polarised): from 9 s (5×5×5 k-mesh, 7 steps) to 69 s (576 k-points, 10 steps) on 16 vCPUs, summing to 2.4 min.", "r²SCAN+U single point, 2 runs (12 atoms, 256 k-points, spin-polarised): 17 to 35 s each on 4 vCPUs.", "r²SCAN+U single point, 3 runs (12 atoms, spin-polarised): from 11 s (9×9×9 k-mesh) to 15 s (576 k-points) on 16 vCPUs, summing to 39 s.", "Together these used 53 vCPU-minutes."]}}